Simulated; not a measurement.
{"material": "amorphous In₀.₈Ti₀.₂O₁.₆ on GaN", "family": "amorphous insulators on GaN and silicon carbide", "design": {"channel": "GaN", "host": "In", "guest": "Ti", "share": 0.2, "nitrogen": 0}, "what": "one periodic stack of amorphous In₀.₈Ti₀.₂O₁.₆ and GaN(0001), with two interfaces", "formula": "Ga120In36Ti9H18N120O81", "method": "Quenched from the melt with the learned potential PET-MAD, and partly relaxed in r²SCAN with the channel's inner planes held. The barriers use this stack's line-up, HSE06 edges for the channel, and dielectric-dependent PBE0 edges for the vibrating glass. The channel is two mirrored halves, whose backs are capped with hydrogen and face each other across a gap.", "check_against_measurements": {"summary": "Barriers for holes were compared with 18 photoemission values from three groups, mostly of simple oxides on GaN. A change of insulator within one group's values was 0.63 eV off, against 1.03 eV for predicting no change, but among the metal oxides alone it was hardly better than predicting no change. Barriers for electrons failed the same check (1.6 eV off, no better than no change), and oxynitrides, the interface's own dipole and the other properties are unchecked.", "properties": {"barrier for holes": {"bar": "missed, with an error in a change of 0.63 eV, where 0.5 was allowed and predicting no change gives 1.03", "least_change_taken_as_resolved": "0.65 eV"}}, "failed": {"barrier for electrons": "an error in a change of 1.63 eV, against a bar of 0.50 and 1.60 for predicting no change"}}, "known_limit": "Against 12 measured cases on GaN and SiC, ten of this method's conduction edges were within about 0.8 eV, as often high as low. MgO's was about 3 eV too low, and that of an oxide of Al and Ti 1.5 eV too high. So a change in the barrier for electrons between insulators was no better than predicting none.", "caveats": ["By our own rule, a cell is partly crystallised if its cations' strongest Bragg peak is over half a perfect crystal's. Glassy ones have 0.15 to 0.4 of it, and some lie between.", "The hybrid's gaps of these glasses can miss those of real films by about 2 eV either way. Silica's is 9.9 eV against a measured 8.9 (Afanas'ev and Stesmans, 2000), and MgO's barriers on GaN are 2.3 eV for holes and 0.1 for electrons, against a measured 1.2 and 2.8 (Supardan and colleagues, 2019)."], "quench_ps": 13.8, "partly_crystallised": false, "strongest_bragg_peak_of_the_cations": 0.257, "barriers_ev": {"electrons": -1.286, "holes": 1.302}, "r2scan_gap_at_one_k_point_ev": 1.462, "largest_force_left_ev_angstrom": 0.119, "structure_from_learned_potential": {"lattice_angstrom": [[9.567, 5.524, 0.0], [-9.567, 5.524, 0.0], [0.0, 0.0, 46.935]], "sites_fractional": [["Ga", 0.0007, 0.4984, 0.5989], ["Ga", 0.169, 0.834, 0.5995], ["Ga", 0.006, 0.9992, 0.596], ["Ga", 0.1643, 0.3272, 0.598], ["Ga", 0.3328, 0.6606, 0.5982], ["Ga", 0.3352, 0.1665, 0.5988], ["Ga", 0.5031, 0.4988, 0.5979], ["Ga", 0.6679, 0.8327, 0.5987], ["Ga", 0.4998, 0.9987, 0.5968], ["Ga", 0.6688, 0.3345, 0.5983], ["Ga", 0.8375, 0.6668, 0.5992], ["Ga", 0.8346, 0.1722, 0.5966], ["N", 0.168, 0.6656, 0.5854], ["N", 0.3333, 0.9987, 0.584], ["N", 0.1703, 0.1654, 0.5832], ["N", 0.3342, 0.4958, 0.5843], ["N", 0.5002, 0.8299, 0.5846], ["N", 0.502, 0.3322, 0.5842], ["N", 0.67, 0.6678, 0.585], ["N", 0.8351, 0.0014, 0.585], ["N", 0.6664, 0.1669, 0.5838], ["N", 0.8354, 0.4996, 0.5843], ["N", 0.0016, 0.8304, 0.5838], ["N", 0.002, 0.3349, 0.5836], ["Ga", 0.1666, 0.6666, 0.5434], ["Ga", 0.3326, 0.9997, 0.5429], ["Ga", 0.1678, 0.167, 0.5424], ["Ga", 0.3334, 0.4992, 0.5429], ["Ga", 0.5, 0.8326, 0.5428], ["Ga", 0.4999, 0.3328, 0.5429], ["Ga", 0.6674, 0.6669, 0.5431], ["Ga", 0.8333, 0.0001, 0.5429], ["Ga", 0.6663, 0.1671, 0.5424], ["Ga", 0.8337, 0.5001, 0.543], ["Ga", 0.0002, 0.8322, 0.5427], ["Ga", 0.0007, 0.3342, 0.5425], ["N", 0.0, 0.5, 0.5288], ["N", 0.1667, 0.8333, 0.5288], ["N", 0.0, 0.0, 0.5288], ["N", 0.1667, 0.3333, 0.5288], ["N", 0.3333, 0.6667, 0.5288], ["N", 0.3333, 0.1667, 0.5288], ["N", 0.5, 0.5, 0.5288], ["N", 0.6667, 0.8333, 0.5288], ["N", 0.5, 0.0, 0.5288], ["N", 0.6667, 0.3333, 0.5288], ["N", 0.8333, 0.6667, 0.5288], ["N", 0.8333, 0.1667, 0.5288], ["Ga", 0.0, 0.5, 0.4871], ["Ga", 0.1667, 0.8333, 0.4871], ["Ga", 0.0, 0.0, 0.4871], ["Ga", 0.1667, 0.3333, 0.4871], ["Ga", 0.3333, 0.6667, 0.4871], ["Ga", 0.3333, 0.1667, 0.4871], ["Ga", 0.5, 0.5, 0.4871], ["Ga", 0.6667, 0.8333, 0.4871], ["Ga", 0.5, 0.0, 0.4871], ["Ga", 0.6667, 0.3333, 0.4871], ["Ga", 0.8333, 0.6667, 0.4871], ["Ga", 0.8333, 0.1667, 0.4871], ["N", 0.1667, 0.6667, 0.4735], ["N", 0.3333, 1.0, 0.4735], ["N", 0.1667, 0.1667, 0.4735], ["N", 0.3333, 0.5, 0.4735], ["N", 0.5, 0.8333, 0.4735], ["N", 0.5, 0.3333, 0.4735], ["N", 0.6667, 0.6667, 0.4735], ["N", 0.8333, 1.0, 0.4735], ["N", 0.6667, 0.1667, 0.4735], ["N", 0.8333, 0.5, 0.4735], ["N", 0.0, 0.8333, 0.4735], ["N", 1.0, 0.3333, 0.4735], ["Ga", 0.1667, 0.6667, 0.4318], ["Ga", 0.3333, 1.0, 0.4318], ["Ga", 0.1667, 0.1667, 0.4318], ["Ga", 0.3333, 0.5, 0.4318], ["Ga", 0.5, 0.8333, 0.4318], ["Ga", 0.5, 0.3333, 0.4318], ["Ga", 0.6667, 0.6667, 0.4318], ["Ga", 0.8333, 1.0, 0.4318], ["Ga", 0.6667, 0.1667, 0.4318], ["Ga", 0.8333, 0.5, 0.4318], ["Ga", 0.0, 0.8333, 0.4318], ["Ga", 1.0, 0.3333, 0.4318], ["N", 0.0, 0.5, 0.4182], ["N", 0.1667, 0.8333, 0.4182], ["N", 0.0, 0.0, 0.4182], ["N", 0.1667, 0.3333, 0.4182], ["N", 0.3333, 0.6667, 0.4182], ["N", 0.3333, 0.1667, 0.4182], ["N", 0.5, 0.5, 0.4182], ["N", 0.6667, 0.8333, 0.4182], ["N", 0.5, 0.0, 0.4182], ["N", 0.6667, 0.3333, 0.4182], ["N", 0.8333, 0.6667, 0.4182], ["N", 0.8333, 0.1667, 0.4182], ["Ga", 0.0, 0.5, 0.3765], ["Ga", 0.1667, 0.8333, 0.3765], ["Ga", 0.0, 0.0, 0.3765], ["Ga", 0.1667, 0.3333, 0.3765], ["Ga", 0.3333, 0.6667, 0.3765], ["Ga", 0.3333, 0.1667, 0.3765], ["Ga", 0.5, 0.5, 0.3765], ["Ga", 0.6667, 0.8333, 0.3765], ["Ga", 0.5, 0.0, 0.3765], ["Ga", 0.6667, 0.3333, 0.3765], ["Ga", 0.8333, 0.6667, 0.3765], ["Ga", 0.8333, 0.1667, 0.3765], ["N", 0.1667, 0.6667, 0.3628], ["N", 0.3333, 1.0, 0.3628], ["N", 0.1667, 0.1667, 0.3628], ["N", 0.3333, 0.5, 0.3628], ["N", 0.5, 0.8333, 0.3628], ["N", 0.5, 0.3333, 0.3628], ["N", 0.6667, 0.6667, 0.3628], ["N", 0.8333, 1.0, 0.3628], ["N", 0.6667, 0.1667, 0.3628], ["N", 0.8333, 0.5, 0.3628], ["N", 0.0, 0.8333, 0.3628], ["N", 1.0, 0.3333, 0.3628], ["H", 0.3333, 1.0, 0.3411], ["H", 0.1667, 0.1667, 0.3411], ["H", 0.3333, 0.5, 0.3411], ["H", 0.5, 0.8333, 0.3411], ["H", 0.6667, 0.6667, 0.3411], ["H", 0.6667, 0.1667, 0.3411], ["H", 0.8333, 0.5, 0.3411], ["H", 0.0, 0.8333, 0.3411], ["H", 1.0, 0.3333, 0.3411], ["Ga", 0.0008, 0.4962, 0.0005], ["Ga", 0.1674, 0.8314, 0.0003], ["Ga", 0.9987, 0.996, 0.9977], ["Ga", 0.1657, 0.331, 0.0003], ["Ga", 0.3341, 0.6651, 0.9998], ["Ga", 0.3338, 0.1629, 0.9994], ["Ga", 0.5, 0.4969, 0.0004], ["Ga", 0.6645, 0.8287, 0.0006], ["Ga", 0.5055, 0.9971, 0.0009], ["Ga", 0.6658, 0.3298, 0.9997], ["Ga", 0.8321, 0.6637, 0.0002], ["Ga", 0.8344, 0.1658, 0.0001], ["N", 0.1668, 0.665, 0.0136], ["N", 0.3344, 0.997, 0.0136], ["N", 0.1656, 0.1625, 0.0125], ["N", 0.3335, 0.4974, 0.0136], ["N", 0.5, 0.8278, 0.0146], ["N", 0.4988, 0.3299, 0.0136], ["N", 0.6662, 0.6627, 0.0141], ["N", 0.833, 0.9972, 0.013], ["N", 0.6702, 0.1674, 0.0141], ["N", 0.8334, 0.4978, 0.0135], ["N", 0.9999, 0.8309, 0.013], ["N", 0.0004, 0.3309, 0.0145], ["Ga", 0.1668, 0.6666, 0.0551], ["Ga", 0.3338, 0.0, 0.055], ["Ga", 0.1664, 0.1657, 0.0545], ["Ga", 0.3333, 0.4999, 0.055], ["Ga", 0.4999, 0.8323, 0.0555], ["Ga", 0.4998, 0.3328, 0.055], ["Ga", 0.6665, 0.6661, 0.0554], ["Ga", 0.8337, 0.9998, 0.0547], ["Ga", 0.6677, 0.1673, 0.0553], ["Ga", 0.8333, 0.4996, 0.055], ["Ga", 1.0, 0.8334, 0.0548], ["Ga", 0.0001, 0.3332, 0.0555], ["N", 0.0, 0.5, 0.069], ["N", 0.1667, 0.8333, 0.069], ["N", 0.0, 0.0, 0.069], ["N", 0.1667, 0.3333, 0.069], ["N", 0.3333, 0.6667, 0.069], ["N", 0.3333, 0.1667, 0.069], ["N", 0.5, 0.5, 0.069], ["N", 0.6667, 0.8333, 0.069], ["N", 0.5, 0.0, 0.069], ["N", 0.6667, 0.3333, 0.069], ["N", 0.8333, 0.6667, 0.069], ["N", 0.8333, 0.1667, 0.069], ["Ga", 0.0, 0.5, 0.1107], ["Ga", 0.1667, 0.8333, 0.1107], ["Ga", 0.0, 0.0, 0.1107], ["Ga", 0.1667, 0.3333, 0.1107], ["Ga", 0.3333, 0.6667, 0.1107], ["Ga", 0.3333, 0.1667, 0.1107], ["Ga", 0.5, 0.5, 0.1107], ["Ga", 0.6667, 0.8333, 0.1107], ["Ga", 0.5, 0.0, 0.1107], ["Ga", 0.6667, 0.3333, 0.1107], ["Ga", 0.8333, 0.6667, 0.1107], ["Ga", 0.8333, 0.1667, 0.1107], ["N", 0.1667, 0.6667, 0.1243], ["N", 0.3333, 1.0, 0.1243], ["N", 0.1667, 0.1667, 0.1243], ["N", 0.3333, 0.5, 0.1243], ["N", 0.5, 0.8333, 0.1243], ["N", 0.5, 0.3333, 0.1243], ["N", 0.6667, 0.6667, 0.1243], ["N", 0.8333, 1.0, 0.1243], ["N", 0.6667, 0.1667, 0.1243], ["N", 0.8333, 0.5, 0.1243], ["N", 0.0, 0.8333, 0.1243], ["N", 1.0, 0.3333, 0.1243], ["Ga", 0.1667, 0.6667, 0.166], ["Ga", 0.3333, 1.0, 0.166], ["Ga", 0.1667, 0.1667, 0.166], ["Ga", 0.3333, 0.5, 0.166], ["Ga", 0.5, 0.8333, 0.166], ["Ga", 0.5, 0.3333, 0.166], ["Ga", 0.6667, 0.6667, 0.166], ["Ga", 0.8333, 1.0, 0.166], ["Ga", 0.6667, 0.1667, 0.166], ["Ga", 0.8333, 0.5, 0.166], ["Ga", 0.0, 0.8333, 0.166], ["Ga", 1.0, 0.3333, 0.166], ["N", 0.0, 0.5, 0.1796], ["N", 0.1667, 0.8333, 0.1796], ["N", 0.0, 0.0, 0.1796], ["N", 0.1667, 0.3333, 0.1796], ["N", 0.3333, 0.6667, 0.1796], ["N", 0.3333, 0.1667, 0.1796], ["N", 0.5, 0.5, 0.1796], ["N", 0.6667, 0.8333, 0.1796], ["N", 0.5, 0.0, 0.1796], ["N", 0.6667, 0.3333, 0.1796], ["N", 0.8333, 0.6667, 0.1796], ["N", 0.8333, 0.1667, 0.1796], ["Ga", 0.0, 0.5, 0.2213], ["Ga", 0.1667, 0.8333, 0.2213], ["Ga", 0.0, 0.0, 0.2213], ["Ga", 0.1667, 0.3333, 0.2213], ["Ga", 0.3333, 0.6667, 0.2213], ["Ga", 0.3333, 0.1667, 0.2213], ["Ga", 0.5, 0.5, 0.2213], ["Ga", 0.6667, 0.8333, 0.2213], ["Ga", 0.5, 0.0, 0.2213], ["Ga", 0.6667, 0.3333, 0.2213], ["Ga", 0.8333, 0.6667, 0.2213], ["Ga", 0.8333, 0.1667, 0.2213], ["N", 0.1667, 0.6667, 0.235], ["N", 0.3333, 1.0, 0.235], ["N", 0.1667, 0.1667, 0.235], ["N", 0.3333, 0.5, 0.235], ["N", 0.5, 0.8333, 0.235], ["N", 0.5, 0.3333, 0.235], ["N", 0.6667, 0.6667, 0.235], ["N", 0.8333, 1.0, 0.235], ["N", 0.6667, 0.1667, 0.235], ["N", 0.8333, 0.5, 0.235], ["N", 0.0, 0.8333, 0.235], ["N", 1.0, 0.3333, 0.235], ["H", 0.3333, 1.0, 0.2567], ["H", 0.1667, 0.1667, 0.2567], ["H", 0.3333, 0.5, 0.2567], ["H", 0.5, 0.8333, 0.2567], ["H", 0.6667, 0.6667, 0.2567], ["H", 0.6667, 0.1667, 0.2567], ["H", 0.8333, 0.5, 0.2567], ["H", 0.0, 0.8333, 0.2567], ["H", 1.0, 0.3333, 0.2567], ["O", 0.3451, 0.6462, 0.6376], ["O", 0.9605, 0.5876, 0.8476], ["O", 0.489, 0.1474, 0.9087], ["O", 0.8091, 0.6284, 0.8045], ["O", 0.015, 0.1805, 0.9136], ["In", 0.1673, 0.0093, 0.6623], ["O", 0.899, 0.7489, 0.7495], ["O", 0.4976, 0.8881, 0.6981], ["O", 0.8754, 0.0379, 0.6959], ["O", 0.5121, 0.6559, 0.9133], ["O", 0.6762, 0.8113, 0.9614], ["In", 0.9049, 0.003, 0.8193], ["O", 0.0099, 0.9997, 0.6352], ["O", 0.8687, 0.1763, 0.961], ["In", 0.516, 0.8253, 0.8887], ["O", 0.5798, 0.9894, 0.787], ["In", 0.4857, 0.8252, 0.657], ["In", 0.2856, 0.4044, 0.7695], ["In", 0.3764, 0.9952, 0.9417], ["O", 0.3342, 0.8402, 0.9075], ["In", 0.1753, 0.5213, 0.7112], ["O", 0.7081, 0.8274, 0.8046], ["O", 0.1112, 0.3418, 0.7404], ["O", 0.3263, 0.6586, 0.9607], ["O", 0.8632, 0.3345, 0.9143], ["O", 0.673, 0.3346, 0.6379], ["O", 0.5737, 0.7103, 0.8582], ["O", 0.0067, 0.846, 0.6889], ["In", 0.0266, 0.7784, 0.8288], ["Ti", 0.8397, 0.579, 0.7671], ["O", 0.7763, 0.2148, 0.7434], ["O", 0.1525, 0.3111, 0.6363], ["Ti", 0.1098, 0.3193, 0.827], ["In", 0.4945, 0.3177, 0.9352], ["O", 0.8735, 0.8275, 0.8467], ["O", 0.1725, 0.8343, 0.9597], ["In", 0.9875, 0.4712, 0.879], ["O", 0.2883, 0.6933, 0.7414], ["O", 0.5085, 0.4964, 0.6373], ["In", 0.3019, 0.8544, 0.7132], ["O", 0.0002, 0.4876, 0.9612], ["O", 0.3351, 0.1552, 0.8645], ["O", 0.3748, 0.7333, 0.8033], ["In", 0.0121, 0.838, 0.9314], ["Ti", 0.6775, 0.6774, 0.9375], ["O", 0.8219, 0.6578, 0.9601], ["O", 0.0863, 0.1552, 0.8489], ["O", 0.2753, 0.3257, 0.8105], ["O", 0.5028, 0.5001, 0.9604], ["Ti", 0.0544, 0.176, 0.7154], ["In", 0.187, 0.6491, 0.7802], ["In", 0.6914, 0.0361, 0.7158], ["In", 0.0842, 0.922, 0.763], ["In", 0.527, 0.5187, 0.8812], ["O", 0.4955, 0.981, 0.8631], ["In", 0.5133, 0.1613, 0.6596], ["O", 0.0191, 0.057, 0.7437], ["O", 0.7799, 0.3146, 0.8613], ["O", 0.6879, 0.4714, 0.746], ["In", 0.9338, 0.3243, 0.7725], ["O", 0.0761, 0.9873, 0.8049], ["O", 0.6628, 0.3369, 0.9606], ["In", 0.8344, 0.8239, 0.7135], ["O", 0.7021, 0.1904, 0.6849], ["O", 0.9349, 0.1955, 0.8082], ["O", 0.1612, 0.3451, 0.9609], ["In", 0.3225, 0.4546, 0.6558], ["O", 0.842, 0.4754, 0.6844], ["O", 0.8398, 0.6572, 0.6381], ["O", 0.9856, 0.9774, 0.9586], ["In", 0.8591, 0.0261, 0.652], ["In", 0.8305, 0.4867, 0.9374], ["In", 0.708, 0.3371, 0.7161], ["O", 0.3495, 0.5059, 0.6979], ["O", 0.6929, 0.9985, 0.9046], ["In", 0.2709, 0.1431, 0.8224], ["O", 0.1916, 0.1678, 0.6971], ["Ti", 0.0081, 0.3138, 0.9364], ["O", 0.4748, 0.5799, 0.7609], ["O", 0.9758, 0.53, 0.7595], ["O", 0.5288, 0.9915, 0.9635], ["In", 0.1743, 0.1717, 0.89], ["O", 0.6558, 0.5046, 0.9144], ["O", 0.6181, 0.5064, 0.8439], ["O", 0.341, 0.1613, 0.6378], ["O", 0.2587, 0.9901, 0.739], ["O", 0.2298, 0.885, 0.8484], ["O", 0.1475, 0.4837, 0.9141], ["Ti", 0.3644, 0.1669, 0.7201], ["O", 0.117, 0.4236, 0.8549], ["In", 0.5911, 0.1738, 0.7761], ["O", 0.6738, 0.8538, 0.6389], ["In", 0.5168, 0.5035, 0.7225], ["O", 0.1627, 0.838, 0.6384], ["In", 0.3325, 0.4999, 0.9369], ["O", 0.815, 0.8078, 0.9151], ["O", 0.8427, 0.1908, 0.6365], ["In", 0.8281, 0.9971, 0.9354], ["Ti", 0.3244, 0.9909, 0.8786], ["O", 0.007, 0.336, 0.6889], ["O", 0.9977, 0.6477, 0.9133], ["O", 0.694, 0.8726, 0.738], ["O", 0.5018, 0.9957, 0.6359], ["In", 0.1751, 0.6667, 0.9353], ["In", 0.6727, 0.5069, 0.6618], ["O", 0.1669, 0.6794, 0.6895], ["In", 0.7605, 0.4406, 0.8316], ["O", 0.3446, 0.1551, 0.9601], ["In", 0.4223, 0.9263, 0.8192], ["O", 0.3619, 0.2994, 0.7436], ["O", 0.6759, 0.6377, 0.6958], ["Ti", 0.8844, 0.3408, 0.6635], ["O", 0.9891, 0.4885, 0.6386], ["O", 0.125, 0.7887, 0.7905], ["O", 0.1339, 0.4446, 0.7933], ["O", 0.4244, 0.111, 0.8058], ["O", 0.7623, 0.3513, 0.7929], ["O", 0.1798, 0.9857, 0.905], ["In", 0.6749, 0.1673, 0.8912], ["O", 0.3456, 0.0375, 0.6879], ["In", 0.5478, 0.7922, 0.772], ["In", 0.0083, 0.678, 0.6642], ["Ti", 0.7023, 0.7054, 0.8317], ["O", 0.525, 0.3316, 0.6937], ["O", 0.521, 0.1664, 0.7352], ["O", 0.3552, 0.3595, 0.9062]]}, "structure_after_r2scan": {"lattice_angstrom": [[9.567, 5.524, 0.0], [-9.567, 5.524, 0.0], [0.0, 0.0, 46.935]], "sites_fractional": [["Ga", 0.9993, 0.5009, 0.5986], ["Ga", 0.1672, 0.8366, 0.5993], ["Ga", 0.0037, 0.0014, 0.5959], ["Ga", 0.1632, 0.3295, 0.5977], ["Ga", 0.3316, 0.6631, 0.5979], ["Ga", 0.3336, 0.1687, 0.5983], ["Ga", 0.5011, 0.5007, 0.5978], ["Ga", 0.6662, 0.8352, 0.5985], ["Ga", 0.4981, 0.0009, 0.5968], ["Ga", 0.6674, 0.3368, 0.5982], ["Ga", 0.8352, 0.6687, 0.5987], ["Ga", 0.8334, 0.1752, 0.5963], ["N", 0.1666, 0.6681, 0.5854], ["N", 0.3319, 0.0008, 0.584], ["N", 0.1686, 0.1673, 0.5832], ["N", 0.3329, 0.4981, 0.5842], ["N", 0.4988, 0.8324, 0.5846], ["N", 0.5009, 0.3347, 0.5842], ["N", 0.6681, 0.67, 0.585], ["N", 0.8335, 0.0041, 0.585], ["N", 0.6648, 0.1691, 0.5838], ["N", 0.8338, 0.5016, 0.5842], ["N", 0.9999, 0.8329, 0.5838], ["N", 0.001, 0.3375, 0.5835], ["Ga", 0.1665, 0.667, 0.5433], ["Ga", 0.3325, 1.0, 0.5427], ["Ga", 0.1677, 0.1672, 0.5422], ["Ga", 0.3333, 0.4995, 0.5427], ["Ga", 0.4998, 0.833, 0.5428], ["Ga", 0.5, 0.3332, 0.5428], ["Ga", 0.6672, 0.6671, 0.543], ["Ga", 0.8332, 0.0004, 0.5427], ["Ga", 0.6662, 0.1674, 0.5424], ["Ga", 0.8334, 0.5002, 0.5429], ["Ga", 0.0001, 0.8326, 0.5426], ["Ga", 0.0007, 0.3346, 0.5423], ["N", 0.0, 0.5, 0.5288], ["N", 0.1667, 0.8333, 0.5288], ["N", 0.0, 0.0, 0.5288], ["N", 0.1667, 0.3333, 0.5288], ["N", 0.3333, 0.6667, 0.5288], ["N", 0.3333, 0.1667, 0.5288], ["N", 0.5, 0.5, 0.5288], ["N", 0.6667, 0.8333, 0.5288], ["N", 0.5, 0.0, 0.5288], ["N", 0.6667, 0.3333, 0.5288], ["N", 0.8333, 0.6667, 0.5288], ["N", 0.8333, 0.1667, 0.5288], ["Ga", 0.0, 0.5, 0.4871], ["Ga", 0.1667, 0.8333, 0.4871], ["Ga", 0.0, 0.0, 0.4871], ["Ga", 0.1667, 0.3333, 0.4871], ["Ga", 0.3333, 0.6667, 0.4871], ["Ga", 0.3333, 0.1667, 0.4871], ["Ga", 0.5, 0.5, 0.4871], ["Ga", 0.6667, 0.8333, 0.4871], ["Ga", 0.5, 0.0, 0.4871], ["Ga", 0.6667, 0.3333, 0.4871], ["Ga", 0.8333, 0.6667, 0.4871], ["Ga", 0.8333, 0.1667, 0.4871], ["N", 0.1667, 0.6667, 0.4735], ["N", 0.3333, 1.0, 0.4735], ["N", 0.1667, 0.1667, 0.4735], ["N", 0.3333, 0.5, 0.4735], ["N", 0.5, 0.8333, 0.4735], ["N", 0.5, 0.3333, 0.4735], ["N", 0.6667, 0.6667, 0.4735], ["N", 0.8333, 1.0, 0.4735], ["N", 0.6667, 0.1667, 0.4735], ["N", 0.8333, 0.5, 0.4735], ["N", 0.0, 0.8333, 0.4735], ["N", 1.0, 0.3333, 0.4735], ["Ga", 0.1667, 0.6667, 0.4318], ["Ga", 0.3333, 1.0, 0.4318], ["Ga", 0.1667, 0.1667, 0.4318], ["Ga", 0.3333, 0.5, 0.4318], ["Ga", 0.5, 0.8333, 0.4318], ["Ga", 0.5, 0.3333, 0.4318], ["Ga", 0.6667, 0.6667, 0.4318], ["Ga", 0.8333, 1.0, 0.4318], ["Ga", 0.6667, 0.1667, 0.4318], ["Ga", 0.8333, 0.5, 0.4318], ["Ga", 0.0, 0.8333, 0.4318], ["Ga", 1.0, 0.3333, 0.4318], ["N", 0.0, 0.5, 0.4182], ["N", 0.1667, 0.8333, 0.4182], ["N", 0.0, 0.0, 0.4182], ["N", 0.1667, 0.3333, 0.4182], ["N", 0.3333, 0.6667, 0.4182], ["N", 0.3333, 0.1667, 0.4182], ["N", 0.5, 0.5, 0.4182], ["N", 0.6667, 0.8333, 0.4182], ["N", 0.5, 0.0, 0.4182], ["N", 0.6667, 0.3333, 0.4182], ["N", 0.8333, 0.6667, 0.4182], ["N", 0.8333, 0.1667, 0.4182], ["Ga", 0.0, 0.5, 0.3765], ["Ga", 0.1667, 0.8333, 0.3765], ["Ga", 0.0, 0.0, 0.3765], ["Ga", 0.1667, 0.3333, 0.3765], ["Ga", 0.3333, 0.6667, 0.3765], ["Ga", 0.3333, 0.1667, 0.3765], ["Ga", 0.5, 0.5, 0.3765], ["Ga", 0.6667, 0.8333, 0.3765], ["Ga", 0.5, 0.0, 0.3765], ["Ga", 0.6667, 0.3333, 0.3765], ["Ga", 0.8333, 0.6667, 0.3765], ["Ga", 0.8333, 0.1667, 0.3765], ["N", 0.1667, 0.6667, 0.3628], ["N", 0.3333, 1.0, 0.3628], ["N", 0.1667, 0.1667, 0.3628], ["N", 0.3333, 0.5, 0.3628], ["N", 0.5, 0.8333, 0.3628], ["N", 0.5, 0.3333, 0.3628], ["N", 0.6667, 0.6667, 0.3628], ["N", 0.8333, 1.0, 0.3628], ["N", 0.6667, 0.1667, 0.3628], ["N", 0.8333, 0.5, 0.3628], ["N", 0.0, 0.8333, 0.3628], ["N", 1.0, 0.3333, 0.3628], ["H", 0.3333, 1.0, 0.3411], ["H", 0.1667, 0.1667, 0.3411], ["H", 0.3333, 0.5, 0.3411], ["H", 0.5, 0.8333, 0.3411], ["H", 0.6667, 0.6667, 0.3411], ["H", 0.6667, 0.1667, 0.3411], ["H", 0.8333, 0.5, 0.3411], ["H", 0.0, 0.8333, 0.3411], ["H", 1.0, 0.3333, 0.3411], ["Ga", 0.0006, 0.4983, 0.0007], ["Ga", 0.167, 0.8334, 0.0004], ["Ga", 0.9983, 0.9981, 0.9979], ["Ga", 0.1654, 0.333, 0.0003], ["Ga", 0.3337, 0.6672, 0.9999], ["Ga", 0.3334, 0.165, 0.9995], ["Ga", 0.4997, 0.4989, 0.0005], ["Ga", 0.6646, 0.8308, 0.0008], ["Ga", 0.5054, 0.999, 0.0005], ["Ga", 0.6652, 0.3315, 0.9998], ["Ga", 0.8318, 0.6656, 0.0004], ["Ga", 0.8346, 0.1682, 0.0003], ["N", 0.1666, 0.667, 0.0136], ["N", 0.3346, 0.999, 0.0134], ["N", 0.1653, 0.1646, 0.0124], ["N", 0.3332, 0.4993, 0.0135], ["N", 0.5, 0.8299, 0.0144], ["N", 0.4987, 0.3319, 0.0136], ["N", 0.6662, 0.6647, 0.014], ["N", 0.8331, 0.9993, 0.013], ["N", 0.6699, 0.1689, 0.014], ["N", 0.8332, 0.4996, 0.0134], ["N", 0.9996, 0.833, 0.0129], ["N", 0.0006, 0.333, 0.0144], ["Ga", 0.1669, 0.6669, 0.0552], ["Ga", 0.3337, 0.0001, 0.0551], ["Ga", 0.1663, 0.1661, 0.0546], ["Ga", 0.3333, 0.5001, 0.0552], ["Ga", 0.4999, 0.8328, 0.0555], ["Ga", 0.4998, 0.3331, 0.0552], ["Ga", 0.6666, 0.6663, 0.0555], ["Ga", 0.8337, 0.0001, 0.0549], ["Ga", 0.6674, 0.1672, 0.0553], ["Ga", 0.8332, 0.4999, 0.0551], ["Ga", 1.0, 0.8336, 0.0549], ["Ga", 0.0001, 0.3332, 0.0556], ["N", 0.0, 0.5, 0.069], ["N", 0.1667, 0.8333, 0.069], ["N", 0.0, 0.0, 0.069], ["N", 0.1667, 0.3333, 0.069], ["N", 0.3333, 0.6667, 0.069], ["N", 0.3333, 0.1667, 0.069], ["N", 0.5, 0.5, 0.069], ["N", 0.6667, 0.8333, 0.069], ["N", 0.5, 0.0, 0.069], ["N", 0.6667, 0.3333, 0.069], ["N", 0.8333, 0.6667, 0.069], ["N", 0.8333, 0.1667, 0.069], ["Ga", 0.0, 0.5, 0.1107], ["Ga", 0.1667, 0.8333, 0.1107], ["Ga", 0.0, 0.0, 0.1107], ["Ga", 0.1667, 0.3333, 0.1107], ["Ga", 0.3333, 0.6667, 0.1107], ["Ga", 0.3333, 0.1667, 0.1107], ["Ga", 0.5, 0.5, 0.1107], ["Ga", 0.6667, 0.8333, 0.1107], ["Ga", 0.5, 0.0, 0.1107], ["Ga", 0.6667, 0.3333, 0.1107], ["Ga", 0.8333, 0.6667, 0.1107], ["Ga", 0.8333, 0.1667, 0.1107], ["N", 0.1667, 0.6667, 0.1243], ["N", 0.3333, 1.0, 0.1243], ["N", 0.1667, 0.1667, 0.1243], ["N", 0.3333, 0.5, 0.1243], ["N", 0.5, 0.8333, 0.1243], ["N", 0.5, 0.3333, 0.1243], ["N", 0.6667, 0.6667, 0.1243], ["N", 0.8333, 1.0, 0.1243], ["N", 0.6667, 0.1667, 0.1243], ["N", 0.8333, 0.5, 0.1243], ["N", 0.0, 0.8333, 0.1243], ["N", 1.0, 0.3333, 0.1243], ["Ga", 0.1667, 0.6667, 0.166], ["Ga", 0.3333, 1.0, 0.166], ["Ga", 0.1667, 0.1667, 0.166], ["Ga", 0.3333, 0.5, 0.166], ["Ga", 0.5, 0.8333, 0.166], ["Ga", 0.5, 0.3333, 0.166], ["Ga", 0.6667, 0.6667, 0.166], ["Ga", 0.8333, 1.0, 0.166], ["Ga", 0.6667, 0.1667, 0.166], ["Ga", 0.8333, 0.5, 0.166], ["Ga", 0.0, 0.8333, 0.166], ["Ga", 1.0, 0.3333, 0.166], ["N", 0.0, 0.5, 0.1796], ["N", 0.1667, 0.8333, 0.1796], ["N", 0.0, 0.0, 0.1796], ["N", 0.1667, 0.3333, 0.1796], ["N", 0.3333, 0.6667, 0.1796], ["N", 0.3333, 0.1667, 0.1796], ["N", 0.5, 0.5, 0.1796], ["N", 0.6667, 0.8333, 0.1796], ["N", 0.5, 0.0, 0.1796], ["N", 0.6667, 0.3333, 0.1796], ["N", 0.8333, 0.6667, 0.1796], ["N", 0.8333, 0.1667, 0.1796], ["Ga", 0.0, 0.5, 0.2213], ["Ga", 0.1667, 0.8333, 0.2213], ["Ga", 0.0, 0.0, 0.2213], ["Ga", 0.1667, 0.3333, 0.2213], ["Ga", 0.3333, 0.6667, 0.2213], ["Ga", 0.3333, 0.1667, 0.2213], ["Ga", 0.5, 0.5, 0.2213], ["Ga", 0.6667, 0.8333, 0.2213], ["Ga", 0.5, 0.0, 0.2213], ["Ga", 0.6667, 0.3333, 0.2213], ["Ga", 0.8333, 0.6667, 0.2213], ["Ga", 0.8333, 0.1667, 0.2213], ["N", 0.1667, 0.6667, 0.235], ["N", 0.3333, 1.0, 0.235], ["N", 0.1667, 0.1667, 0.235], ["N", 0.3333, 0.5, 0.235], ["N", 0.5, 0.8333, 0.235], ["N", 0.5, 0.3333, 0.235], ["N", 0.6667, 0.6667, 0.235], ["N", 0.8333, 1.0, 0.235], ["N", 0.6667, 0.1667, 0.235], ["N", 0.8333, 0.5, 0.235], ["N", 0.0, 0.8333, 0.235], ["N", 1.0, 0.3333, 0.235], ["H", 0.3333, 1.0, 0.2567], ["H", 0.1667, 0.1667, 0.2567], ["H", 0.3333, 0.5, 0.2567], ["H", 0.5, 0.8333, 0.2567], ["H", 0.6667, 0.6667, 0.2567], ["H", 0.6667, 0.1667, 0.2567], ["H", 0.8333, 0.5, 0.2567], ["H", 0.0, 0.8333, 0.2567], ["H", 1.0, 0.3333, 0.2567], ["O", 0.3422, 0.6499, 0.6375], ["O", 0.9622, 0.5918, 0.8477], ["O", 0.4858, 0.1513, 0.9084], ["O", 0.8058, 0.6327, 0.8051], ["O", 0.0107, 0.1834, 0.9135], ["In", 0.1629, 0.016, 0.6619], ["O", 0.8932, 0.7526, 0.7497], ["O", 0.4932, 0.8973, 0.698], ["O", 0.8711, 0.0466, 0.696], ["O", 0.5109, 0.6601, 0.9135], ["O", 0.6746, 0.8149, 0.9614], ["In", 0.9037, 0.0099, 0.8205], ["O", 0.0058, 0.0062, 0.6352], ["O", 0.8663, 0.1803, 0.961], ["In", 0.5132, 0.829, 0.8892], ["O", 0.5825, 0.9983, 0.7875], ["In", 0.4814, 0.829, 0.6572], ["In", 0.2812, 0.4124, 0.7698], ["In", 0.3731, 0.9984, 0.9416], ["O", 0.3314, 0.8437, 0.9074], ["In", 0.1666, 0.5266, 0.7113], ["O", 0.7092, 0.8331, 0.805], ["O", 0.1039, 0.3457, 0.7408], ["O", 0.3244, 0.6611, 0.9608], ["O", 0.8617, 0.3388, 0.9143], ["O", 0.6705, 0.3392, 0.638], ["O", 0.5719, 0.7156, 0.8583], ["O", 0.002, 0.8526, 0.6889], ["In", 0.0263, 0.784, 0.8297], ["Ti", 0.8364, 0.584, 0.7675], ["O", 0.771, 0.2208, 0.7435], ["O", 0.1491, 0.3156, 0.6361], ["Ti", 0.1093, 0.3267, 0.8275], ["In", 0.4928, 0.3219, 0.9355], ["O", 0.873, 0.8327, 0.8471], ["O", 0.1702, 0.8375, 0.9597], ["In", 0.9874, 0.4756, 0.8794], ["O", 0.2798, 0.6993, 0.7411], ["O", 0.5037, 0.4993, 0.6373], ["In", 0.2966, 0.8614, 0.7129], ["O", 0.9988, 0.491, 0.9612], ["O", 0.3307, 0.1602, 0.8644], ["O", 0.3729, 0.7426, 0.8027], ["In", 0.0099, 0.8412, 0.9317], ["Ti", 0.6762, 0.6814, 0.9377], ["O", 0.8212, 0.6615, 0.9601], ["O", 0.0817, 0.162, 0.8495], ["O", 0.2727, 0.3315, 0.8107], ["O", 0.5017, 0.5032, 0.9604], ["Ti", 0.0487, 0.1813, 0.7156], ["In", 0.1834, 0.656, 0.7802], ["In", 0.687, 0.0432, 0.7158], ["In", 0.0781, 0.9258, 0.7635], ["In", 0.5261, 0.5239, 0.8816], ["O", 0.4951, 0.9878, 0.8634], ["In", 0.5081, 0.1655, 0.6596], ["O", 0.0128, 0.0576, 0.743], ["O", 0.7805, 0.3173, 0.8609], ["O", 0.6838, 0.4784, 0.7463], ["In", 0.9301, 0.3293, 0.7727], ["O", 0.0741, 0.9947, 0.8053], ["O", 0.6609, 0.34, 0.9607], ["In", 0.8317, 0.8316, 0.7138], ["O", 0.697, 0.1971, 0.685], ["O", 0.9359, 0.2022, 0.808], ["O", 0.1596, 0.3475, 0.9609], ["In", 0.3178, 0.4588, 0.6561], ["O", 0.836, 0.4823, 0.6842], ["O", 0.835, 0.6615, 0.6378], ["O", 0.9836, 0.9808, 0.9586], ["In", 0.855, 0.0322, 0.6521], ["In", 0.8291, 0.4902, 0.9378], ["In", 0.7024, 0.3441, 0.7162], ["O", 0.3428, 0.5129, 0.6982], ["O", 0.6917, 0.0027, 0.9045], ["In", 0.2699, 0.1493, 0.8222], ["O", 0.1861, 0.1751, 0.697], ["Ti", 0.006, 0.317, 0.9368], ["O", 0.4703, 0.5879, 0.7609], ["O", 0.9714, 0.5343, 0.759], ["O", 0.5267, 0.9946, 0.9628], ["In", 0.1714, 0.1761, 0.8904], ["O", 0.6546, 0.5082, 0.9144], ["O", 0.6185, 0.5117, 0.8446], ["O", 0.3376, 0.1661, 0.6374], ["O", 0.2524, 0.9961, 0.7392], ["O", 0.2323, 0.8938, 0.8477], ["O", 0.1451, 0.4866, 0.9143], ["Ti", 0.3578, 0.1732, 0.7205], ["O", 0.121, 0.4323, 0.8556], ["In", 0.5895, 0.1808, 0.7759], ["O", 0.6699, 0.8602, 0.6387], ["In", 0.5111, 0.5117, 0.7224], ["O", 0.1574, 0.8439, 0.6382], ["In", 0.3313, 0.5032, 0.9371], ["O", 0.8124, 0.8107, 0.9151], ["O", 0.8392, 0.197, 0.6363], ["In", 0.8255, 0.0007, 0.9357], ["Ti", 0.3233, 0.9979, 0.8787], ["O", 0.0019, 0.3446, 0.6888], ["O", 0.9957, 0.6517, 0.9133], ["O", 0.6897, 0.8792, 0.7379], ["O", 0.497, 0.9993, 0.636], ["In", 0.1733, 0.6704, 0.9356], ["In", 0.6681, 0.5131, 0.6619], ["O", 0.1622, 0.6866, 0.6891], ["In", 0.7603, 0.4462, 0.8321], ["O", 0.3426, 0.1584, 0.96], ["In", 0.4258, 0.9347, 0.8197], ["O", 0.3548, 0.3067, 0.7436], ["O", 0.6711, 0.6466, 0.6958], ["Ti", 0.8782, 0.3466, 0.663], ["O", 0.9835, 0.4936, 0.6384], ["O", 0.1132, 0.7887, 0.7904], ["O", 0.1305, 0.452, 0.794], ["O", 0.4216, 0.1156, 0.8053], ["O", 0.7604, 0.3587, 0.793], ["O", 0.1772, 0.989, 0.9048], ["In", 0.6739, 0.1726, 0.8916], ["O", 0.3398, 0.0458, 0.6882], ["In", 0.5491, 0.8002, 0.7726], ["In", 0.0032, 0.6843, 0.6641], ["Ti", 0.7019, 0.7106, 0.8322], ["O", 0.5188, 0.3396, 0.6941], ["O", 0.5152, 0.1712, 0.7352], ["O", 0.353, 0.3634, 0.9061]]}, "definitions": "The barrier for holes is the channel's valence edge less the insulator's, and that for electrons is the insulator's conduction edge less the channel's. By our own rule, the glass's valence edge passes over one filled level for every 20 anions, which in oxides usually puts it 0.2 to 0.7 eV under the highest, and with nitrogen can put it further. Its conduction edge passes over up to as many empty levels that are spread over fewer than ten atoms.", "run_times": ["r²SCAN and HSE06 on the channel's crystal (4 atoms): 11 s on 16 vCPUs (Intel Xeon).", "melt, quench and vibrations of the glass with PET-MAD, 6 runs (117 atoms): 2,919 to 3,316 s each on 4 vCPUs (AMD EPYC).", "r²SCAN relaxation of the glass in the DFT code, 6 runs (117 atoms): 172 to 987 s each on 16 vCPUs (AMD EPYC, Intel Xeon).", "levels of the glass in the DFT code, once with HSE06 and twice with dielectric-dependent PBE0, 6 runs (117 atoms): 412 to 1,124 s each on 16 vCPUs (AMD EPYC, Intel Xeon).", "melt and quench of the insulator on the channel with PET-MAD, 10 runs (294 atoms): 787 to 2,354 s each on 16 vCPUs (AMD EPYC, Intel Xeon).", "r²SCAN relaxation of the stack in the DFT code, 10 runs (384 atoms): 371 to 877 s each on 16 vCPUs (AMD EPYC, Intel Xeon)."]}